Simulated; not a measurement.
{"formula": "LaPt2Al", "space_group": "Pnma", "property": "orbital make-up of the electronic states", "method": {"name": "r²SCAN, with Löwdin's projections of the states", "program": "our DFT code", "known_error": "In our tests on 61 crystals, our DFT code and VASP agreed within 0.05 eV on a centre and 1 point on a share nine times in ten, but another choice of orbitals often changes a share by 10 to 60% of itself, and typically moves a centre by 0.1 eV, or by 0.3 for an early metal's d and 0.7 for a metal's p."}, "notes": ["Our DFT code projects the states on free atoms' orbitals, made orthogonal by Löwdin's method, and our own script averages over energy, so counts and shares are approximate.", "A shell's centre is the mean energy of the middle 80% of its filled states, over all its element's atoms, and its marks are the means around their 10% and 90% points. Its count includes its share of the bonds, so a formally empty shell has one too.", "Energies are from the Fermi level, and states are counted down to −12 eV, or −17 for La 5d and Al 3p. A shell may have gaps between its marks, so its centre is a mean and needn't be a level. Weight in a distant band can pull a mark far out, and the centre too.", "Densities of states are of both spins, and are converged to about 5%, except beside narrow peaks and in dips. Those at the Fermi level are averaged over about 0.1 eV, so beside a steep edge they take in its tail.", "The rest of the states lies in shells that aren't named, such as most elements' outer s, or in no orbital, as between the atoms. Most metals' empty p shells aren't projected on, so their neighbours' counts and shares take in part of that weight.", "The d shell of La is wide enough to take in part of the neighbours' states, so its weight in the filled states and at the Fermi level can be too high.", "The f shell of La is empty in the free atom, so its count is mixed in from other states, and its weight in the filled states and at the Fermi level depends much on the projection.", "These states are calculated without spin–orbit coupling, which would split Pt 5d."], "values": {"filled_shells": {"La 5d": {"electrons_per_atom": 2.0, "centre_eV": -3.15, "lower_mark_eV": -5.9, "upper_mark_eV": -0.5}, "La 4f": {"electrons_per_atom": 0.2, "centre_eV": -2.46, "lower_mark_eV": -4.6, "upper_mark_eV": -0.3}, "Pt 5d": {"electrons_per_atom": 9.0, "centre_eV": -3.54, "lower_mark_eV": -5.1, "upper_mark_eV": -2.2}, "Al 3p": {"electrons_per_atom": 2.0, "centre_eV": -3.72, "lower_mark_eV": -6.5, "upper_mark_eV": -0.6}}, "states_at_the_fermi_level_per_eV_per_atom": 0.57, "mean_states_per_eV_per_atom_in_ranges_from_the_fermi_level": {"−1.5 to 0 eV": 0.32, "−0.3 to 0 eV": 0.41, "0 to 0.3 eV": 0.65, "0 to 1.5 eV": 0.61}, "shares_at_the_fermi_level_percent": {"La 5d": 30, "Al 3p": 27, "Pt 5d": 18, "La 4f": 4, "the rest": 21}, "states_at_the_fermi_level_per_eV_per_atom_of_its_element": {"La 5d": 0.67, "La 4f": 0.095, "Pt 5d": 0.2, "Al 3p": 0.62}}, "structure": {"cell": {"a": 7.343, "b": 4.252, "c": 10.651}, "sites": [["La", "4c", 0.1541, 0.25, 0.141], ["Pt", "4c", 0.1359, 0.25, 0.8044], ["Pt", "4c", 0.213, 0.25, 0.4378], ["Al", "4c", 0.4686, 0.25, 0.8991]], "relaxed_in": "r²SCAN", "starting_structure": "a calculated one from the Open Quantum Materials Database"}, "ground_state": {"method": "r²SCAN", "program": "our DFT code", "energy_above_hull_meV_per_atom": 0, "magnetic_order": "none"}, "notes_on_the_results": {"notes": ["Within 1.5 eV of the Fermi level the density of states, per eV and atom and averaged over about 0.1 eV, is highest (0.80) at the upper end of that range. Within 1.5 eV of the Fermi level it is lowest (0.17) at the lower end of that range."]}, "run_times": {"this_property": ["Our DFT code, r²SCAN single point with density of states (16 atoms, 160 k-points, 1,008-point k-mesh for the density of states): 55 s on 16 vCPUs (AMD EPYC)."]}}